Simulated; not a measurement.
{"formula": "AcPt2Si2", "space_group": "P4/nmm", "property": "plasma frequency and Fermi velocity", "method": {"name": "r²SCAN", "program": "The DFT code and BoltzTraP2 26.3.1", "known_error": "In our tests on 28 metals, its plasma frequencies missed the measured ones by 13% in the median and were mostly too high, most of all in the magnets Fe and FeSn, at 1.7 and 2.6 times the measured."}, "notes": ["BoltzTraP2 interpolated the bands from 1768 irreducible k-points. The sums over the Fermi surface are at 300 K, without spin–orbit coupling. The plasma frequency is Drude's, unscreened. All electrons are taken to have one mean free path λ, which isn't calculated. Correlations that make electrons heavier are left out."], "values": {"plasma_frequency_eV": 4.59, "rms_fermi_velocity_1e5_m_per_s": 5.5, "resistivity_times_mean_free_path_1e-16_ohm_m2": 13.7, "lowest_plasma_frequency_eV": 2.13, "highest_plasma_frequency_eV": 5.41, "resistivity_times_mean_free_path_along_best_axis_1e-16_ohm_m2": 9.9, "resistivity_times_mean_free_path_along_worst_axis_1e-16_ohm_m2": 57.3}, "structure": {"origin_choice": 2, "cell": {"a": 4.38, "c": 10.011}, "sites": [["Ac", "2c", 0.25, 0.25, 0.2555], ["Pt", "2a", 0.75, 0.25, 0], ["Pt", "2c", 0.25, 0.25, 0.6174], ["Si", "2b", 0.75, 0.25, 0.5], ["Si", "2c", 0.25, 0.25, 0.8755]], "relaxed_in": "r²SCAN", "starting_structure": "a calculated one from the Alexandria database"}, "ground_state": {"method": "r²SCAN", "program": "dft", "energy_above_hull_meV_per_atom": 0, "magnetic_order": "none"}, "notes_on_the_results": {"notes": ["The plasma frequency is 5.41 eV in the ab plane and 2.13 along c, with a root mean square of 4.59. On their own k-mesh, these sums have 0.51 states per eV and atom at the Fermi level.", "The resistivity times λ is 9.90 × 10⁻¹⁶ Ω m² in the ab plane and 57.3 along c, with a harmonic mean of 13.7."]}, "run_times": {"this_property": ["r²SCAN single point with band energies (10 atoms, 256 k-points, bands at 50 k-points): 42 s on 4 vCPUs (Intel Xeon).", "r²SCAN single point with band energies, 9 runs (10 atoms, 256 k-points): from 7 s (bands at 126 k-points) to 67 s (bands at 884 k-points) on 16 vCPUs, summing to 5.0 min.", "BoltzTraP2, band interpolation and Boltzmann transport, 5 runs (10 atoms): from 6 s (6 bands, 50 irreducible k-points) to 35 s (7 bands, 1,768 irreducible k-points) on 4 vCPUs (AMD EPYC), summing to 66 s.", "Together these used 87 vCPU-minutes."]}}